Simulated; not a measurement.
{"formula": "Na2CdGe2Se6", "space_group": "Cc", "property": "relaxed structure and ground state", "method": {"name": "BLYP", "program": "dft", "in_general": "The crystal is relaxed with density functional theory in a plane-wave PAW code, using BLYP, a GGA functional, with spin. DFT starts from a learned potential's guess (PET-MAD or PET-OMat) where that lies near the starting structure, and from the starting structure too where the guess goes far. A few collinear magnetic orders are tried wherever a moment survives, and the relaxation keeps the starting symmetry unless such an order lowers it. All this is at 0 K, for perfectly ordered crystals, without zero-point energy, spin–orbit coupling, a Hubbard U or long-range dispersion forces."}, "values": {"volume_Å3_per_atom": 32.48, "density_g_per_cm3": 3.61, "formation_energy_eV_per_atom": -0.643, "band_gap_eV": 1.16, "least_direct_gap_eV": 1.16, "magnetic_order": "none"}, "structure": {"cell": {"a": 8.151, "b": 13.786, "c": 12.979, "beta": 101.5}, "sites": [["Na", "4a", 0, 0.0765, 0], ["Na", "4a", 0.0264, 0.288, 0.6889], ["Cd", "4a", 0.0675, 0.242, 0.3448], ["Ge", "4a", -0.0468, 0.3642, 0.0711], ["Ge", "4a", 0.2757, 0.0163, 0.8124], ["Se", "4a", 0.0075, 0.0502, 0.3148], ["Se", "4a", 0.026, 0.4276, 0.9088], ["Se", "4a", 0.2045, 0.3289, 0.1936], ["Se", "4a", 0.2627, 0.1817, 0.864], ["Se", "4a", 0.2653, 0.2728, 0.5388], ["Se", "4a", 0.3275, 0.0125, 0.1333]], "relaxed_in": "BLYP", "starting_structure": "a measured one from the Crystallography Open Database", "before_relaxation": {"space_group": "Cc", "cell": {"a": 7.589, "b": 13.182, "c": 12.069, "beta": 98.83}, "sites": [["Na", "4a", 0, 0.0066, 0], ["Na", "4a", 0.1046, 0.2986, 0.6273], ["Cd", "4a", 0.1699, 0.2499, 0.2908], ["Ge", "4a", 0.0473, 0.3611, 0.0121], ["Ge", "4a", 0.3636, 0.0231, 0.764], ["Se", "4a", 0.0953, 0.0565, 0.2735], ["Se", "4a", 0.1267, 0.4323, 0.845], ["Se", "4a", 0.3107, 0.345, 0.1345], ["Se", "4a", 0.35, 0.1882, 0.82], ["Se", "4a", 0.3757, 0.2842, 0.4832], ["Se", "4a", 0.3901, 0.0022, 0.0713]]}}, "measured": ["The calculation began from the structure of COD 7041836 (Li et al., Dalton Transactions, 2017, doi:10.1039/c7dt00087a)."], "notes_on_the_results": {"notes": ["Relaxed Na₂CdGe₂Se₆: space group Cc, 22 atoms in the primitive cell, 32.48 Å³ per atom, 3.61 g/cm³", "Neighbours: Na1 has 4 Se at 2.94 to 3.36 Å [NaSe₄, with angles of 73 to 132°]. Na2 has 5 Se at 3.02 to 3.44 Å. Cd has 4 Se at 2.70 to 2.75 Å [CdSe₄ tetrahedron, angles 104 to 115°]. Ge1 and Ge2 have 4 Se at 2.38 to 2.49 Å [GeSe₄ tetrahedron, angles 97 to 118°]. Se1 and Se3 have 1 Ge at 2.38 Å, 1 Cd at 2.70 to 2.72 Å and 1 Na at 2.98 to 3.09 Å. Se2 has 2 Ge at 2.46 and 2.49 Å (107° apart) and 1 Na at 3.44 Å. Se4 and Se5 have 1 Ge at 2.38 to 2.41 Å, 1 Cd at 2.74 to 2.75 Å and 2 Na at 2.94 to 3.36 Å. Se6 has 2 Ge at 2.48 and 2.49 Å (109° apart) and 2 Na at 3.01 and 3.20 Å. The shortest Na–Ge distance is 3.72 Å, Cd–Ge 3.87 Å and Ge–Ge 3.98 Å.", "DFT ends in this structure from a learned potential's guess, which lay near the starting structure.", "Formation energy: −0.643 eV per atom, from bcc Na (space group Im-3m), hcp Cd (space group P6_3/mmc), Ge (space group Fd-3m) and trigonal Se (space group P3_121).", "Magnetism: no moments survive from a start with parallel spins.", "Band gap (BLYP): 1.16 eV, direct, at Γ."]}, "run_times": {"this_calculation": ["The learned potential PET-MAD, first guess at the structure, which DFT may not use (22 atoms): 14 s on 4 vCPUs (AMD EPYC).", "BLYP single point (22 atoms, 18 k-points, spin-polarised): 43 s on 4 vCPUs (AMD EPYC).", "BLYP single point (22 atoms, 63 k-points): 26 s on 16 vCPUs (Intel Xeon).", "BLYP relaxation, 2 runs (22 atoms, 18 k-points): 12 s (2 steps) and 49 s (15 steps) on 16 vCPUs.", "BLYP single point with band energies (22 atoms, 18 k-points, bands at 60 k-points): 25 s on 16 vCPUs (AMD EPYC).", "BLYP single point with band energies (22 atoms, 18 k-points, bands at 5 k-points): 31 s on 4 vCPUs (AMD EPYC).", "Together these used 36 vCPU-minutes."]}}